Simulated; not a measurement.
{"formula": "YSc2Ag3", "space_group": "P4/mmm", "property": "relaxed structure and formation energy", "method": {"name": "r²SCAN", "program": "dft", "known_error": "On alloys and other crystals with few anions or none in our tests, it missed measured formation enthalpies by 0.05 eV per atom and volumes by 1.5% on average. Its competing phases and elements may have used any of our builds. Put on one zero, their energies agreed within 0.13 meV per atom in nine of ten, but about one magnetic run in fifty ended in another state."}, "notes": ["A learned potential took the relaxation's first steps, and DFT finished it. No distortion of lower symmetry was looked for, except any that an order of spins or orbitals brings, so the crystal may be unstable against one.", "The hull is built from a list of measured and predicted phases of these elements, in the same method. Most of those were relaxed by a learned potential and then loosely by DFT, which in a few left the potential's cell as it was.", "In our tests the cohesive energies of 22 transition metals missed by 0.4 eV per atom on average, and a compound carries its elements' errors in proportion.", "The states at the Fermi level are averaged over about 0.1 eV.", "A label such as Ag1 counts that element's sites, in the structure's order.", "The formation energy is relative to hcp Y (ferromagnetic in r²SCAN, unlike the real metal; the moments lower that metal by about 40 meV per Y atom), hcp Sc (ferromagnetic in r²SCAN, unlike the real metal; the moments lower that metal by about 40 meV per Sc atom) and fcc Ag.", "Our list of phases has no other structure of this formula, so none was compared."], "values": {"formation_energy_eV_per_atom": -0.277, "energy_above_hull_meV_per_atom": 8, "cohesive_energy_eV_per_atom": 3.74, "band_gap_eV": 0.0, "states_at_fermi_level_per_eV_per_atom": 0.67, "unenhanced_sommerfeld_coefficient_mJ_per_K2_per_mol_of_atoms": 1.57, "density_g_per_cm3": 6.58, "volume_Å3_per_atom": 21.15, "magnetic_order": "none", "dimensions_of_bonding": 3, "is_polar": false, "nearest_neighbours_Å": {"Sc–Ag": 2.93, "Y–Ag": 3.15}, "neighbours": {"Y": "8 Ag at 3.15 Å, 4 Y at 3.49 Å and 2 Sc at 3.55 Å", "Sc": "8 Ag (4 at 2.93 and 4 at 2.98 Å), 5 Sc (1 at 3.34 and 4 at 3.49 Å) and 1 Y at 3.55 Å", "Ag1": "8 Sc at 2.98 Å and 6 Ag (2 at 3.25 and 4 at 3.49 Å)", "Ag2": "4 Sc at 2.93 Å, 4 Y at 3.15 Å and 5 Ag (1 at 3.25 and 4 at 3.49 Å)"}, "lowest_mixture_of_other_formulas": [{"formula": "ScAg", "space_group": "Pm-3m", "share_of_atoms": 0.667, "formation_energy_eV_per_atom": -0.266, "structure_is_from": "the Materials Project"}, {"formula": "YAg", "space_group": "Pm-3m", "share_of_atoms": 0.333, "formation_energy_eV_per_atom": -0.323, "structure_is_from": "the Materials Project"}], "energy_above_that_mixture_meV_per_atom": 8}, "structure": {"cell": {"a": 3.487, "c": 10.433}, "sites": [["Y", "1a", 0, 0, 0], ["Sc", "2g", 0, 0, 0.3399], ["Ag", "1d", 0.5, 0.5, 0.5], ["Ag", "2h", 0.5, 0.5, 0.188]], "relaxed_in": "r²SCAN", "before_relaxation": {"source": "a calculated one from the Alexandria database", "space_group": "P4/mmm", "cell": {"a": 3.481, "c": 10.647}, "sites": [["Y", "1a", 0, 0, 0], ["Sc", "2g", 0, 0, 0.3399], ["Ag", "1d", 0.5, 0.5, 0.5], ["Ag", "2h", 0.5, 0.5, 0.1864]]}}, "notes_on_the_results": {"notes": ["The relaxed crystal is itself among the listed phases, one from Alexandria.", "No lower state came from starting with parallel or opposed spins."]}, "run_times": {"relaxation_and_ground_state": ["The learned potential PET-MAD, first guess at the structure, which DFT may not use (6 atoms): 17 s on 4 vCPUs (AMD EPYC).", "r²SCAN single point, 11 runs: from 8 s (6 atoms, 256 k-points, light settings) to 27 s (12 atoms, 128 k-points, spin-polarised, light settings) on 4 vCPUs (AMD EPYC), summing to 2.9 min.", "r²SCAN relaxation (6 atoms, 288 k-points, 5 steps): 20 s on 4 vCPUs (AMD EPYC).", "r²SCAN single point with band energies (6 atoms, 384 k-points, bands at 164 k-points): 14 s on 4 vCPUs (AMD EPYC).", "Together these used 15 vCPU-minutes."]}}